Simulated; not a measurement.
{"formula": "ZnF2", "space_group": "P4_2/mnm", "property": "Bader charges", "method": {"name": "r²SCAN, with Bader's analysis of the density", "program": "our DFT code", "known_error": "In our tests on over 100 crystals, our DFT code's and VASP's mean charges of an element differed by 0.01 e in the median, and by about 0.3 e at most, in perchlorates, where our DFT code's match a calculation with all the electrons."}, "notes": ["A Bader charge is not an oxidation state: in a salt it's usually smaller, and in an alloy it also counts how the atoms share the space.", "Our own script averages the atoms' charges, and gives any maximum of the density on a bond between two like atoms of a non-metal or metalloid to those atoms.", "The remaining notes are on the crystal's structure and ground state.", "The gap of a halide in r²SCAN is typically 25 to 35% too narrow, by our tests."], "values": {"mean_charges_e": {"Zn": 1.53, "F": -0.77}, "mean_basin_volumes_Å3": {"Zn": 8.6, "F": 13.0}}, "structure": {"cell": {"a": 4.703, "c": 3.127}, "sites": [["Zn", "2a", 0, 0, 0], ["F", "4f", 0.3032, 0.3032, 0]], "relaxed_in": "r²SCAN", "starting_structure": "a calculated one from the Open Quantum Materials Database"}, "ground_state": {"method": "r²SCAN", "program": "our DFT code", "energy_above_hull_meV_per_atom": 0, "magnetic_order": "none"}, "notes_on_the_results": {"notes": ["The remaining notes are on the crystal's structure and ground state.", "The crystal's relaxation began in space group Pnnm with 6 atoms in the primitive cell, and ended within 0.03 Å of the higher symmetry of space group P4_2/mnm."]}, "run_times": {"this_property": ["Our DFT code, r²SCAN single point with Bader charges (6 atoms, 512 k-points): 6 s on 4 vCPUs (AMD EPYC)."]}}